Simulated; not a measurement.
{"formula": "PbSnF4", "space_group": "P4/nmm", "property": "lattice thermal conductivity", "of": {"temperature_K": 300}, "method": {"name": "harmonic phonons by finite displacements in r²SCAN+rVV10", "program": "Our DFT code for the forces and phonopy 4.13 for the interpolation, with our own scripts for the force constants and sums", "known_error": "In our tests of r²SCAN, 11 of 136 crystals with a measured structure had an imaginary mode, and in 7 crystals whose lowest mode was at 20i to 73i cm⁻¹, VASP's lay within 9 cm⁻¹ of it."}, "notes": ["The vibrations are calculated without spin–orbit coupling, which can shift them with such heavy atoms.", "The remaining notes are on the crystal's structure and ground state.", "Without spin–orbit coupling, the gap in r²SCAN+rVV10 of a halide of Tl or Pb is typically about 10% too narrow.", "With spin–orbit coupling a gap in r²SCAN+rVV10 is usually too narrow, so it needn't be nearer the real one than the gap without."], "caution": "Some of these results are doubtful; see the notes after them.", "structure": {"origin_choice": 2, "cell": {"a": 4.263, "c": 10.314}, "sites": [["Pb", "2c", 0.25, 0.25, 0.125], ["Sn", "2c", 0.25, 0.25, 0.6267], ["F", "2a", 0.75, 0.25, 0], ["F", "2c", 0.25, 0.25, 0.829], ["F", "4f", 0.75, 0.25, 0.3078]], "relaxed_in": "r²SCAN+rVV10", "starting_structure": "a calculated one from the Materials Project"}, "values": {"conductivity_W_per_m_K": null}, "ground_state": {"method": "r²SCAN+rVV10", "program": "our DFT code", "energy_above_hull_meV_per_atom": 0, "magnetic_order": "none"}, "notes_on_the_results": {"notes": ["No conductivity was calculated, since the Boltzmann equation needs every phonon to be real.", "There are imaginary modes at 5 of the 8 wavevectors that were calculated. The lowest calculated mode is 42i cm⁻¹ at A. It has 52% of its kinetic energy on F and 42% on Pb. F moves furthest. So the crystal would distort at 0 K, unless zero-point motion prevents it. Heat can make such a structure stable, which harmonic phonons can't show."]}, "run_times": {"this_property": ["Our DFT code, r²SCAN+rVV10 single point, 11 runs (12 atoms, 64 k-points): 8 to 19 s each on 4 vCPUs (AMD EPYC), summing to 2.8 min.", "Our DFT code, r²SCAN+rVV10 single point, 36 runs: from 9 s (24 atoms, 32 k-points) to 24 s (48 atoms, 16 k-points) on 16 vCPUs, summing to 8.1 min.", "Our DFT code, r²SCAN DFPT permittivity and Born charges with their ground state (12 atoms, 64 k-points, further k-points of its own for the field's response): 10 s on 16 vCPUs (AMD EPYC).", "phonopy, phonon spectrum and thermal properties from given force constants (12 atoms): 2 s on 4 vCPUs (AMD EPYC).", "phonopy, phonon density of states from given force constants (12 atoms): 2 s on 4 vCPUs (AMD EPYC).", "Together these used 2.4 vCPU-hours."]}}